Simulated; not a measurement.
{"formula": "C2H10AlB5N2O10", "space_group": "Pc", "property": "spin–orbit splittings at the band edges", "method": {"name": "r²SCAN with spin–orbit coupling", "program": "dft", "known_error": "In our tests on 11 semiconductors with no atom heavier than tellurium, r²SCAN's split-off energies were typically 5% under the measured ones (in Carrier and Wei, arXiv:cond-mat/0403409), while its gaps are usually too narrow, and its spin splittings have had only one test against measurement (Sakano et al., arXiv:1205.3005)."}, "notes": ["The bands, and so the gap, were made self-consistent with spin–orbit coupling, with no atom moved.", "The remaining notes are on the crystal's structure and ground state.", "The gap in r²SCAN+rVV10 is typically 20 to 30% too narrow, by our tests."], "structure": {"cell": {"a": 6.657, "b": 7.963, "c": 10.382, "beta": 98.04}, "sites": [["N", "2a", 0, 0.1068, 0], ["N", "2a", 0.0525, 0.3129, 0.6808], ["H", "2a", 0.0783, 0.0692, 0.7558], ["H", "2a", 0.0804, 0.4362, 0.7072], ["H", "2a", 0.1519, 0.1141, 0.043], ["H", "2a", 0.1384, 0.2826, 0.6074], ["H", "2a", 0.2591, 0.2128, 0.8336], ["H", "2a", 0.8017, 0.2205, 0.8511], ["H", "2a", 0.9085, 0.1346, 0.0718], ["H", "2a", 0.8992, 0.3048, 0.6435], ["H", "2a", 0.9636, -0.012, 0.9663], ["H", "2a", 0.9856, 0.3561, 0.9359], ["Al", "2a", 0.5016, 0.1953, 0.4801], ["B", "2a", 0.105, 0.262, 0.3686], ["B", "2a", 0.3682, 0.3158, 0.2167], ["B", "2a", 0.5589, 0.12, 0.0944], ["B", "2a", 0.5964, 0.4566, 0.6666], ["B", "2a", 0.7413, 0.2931, 0.2765], ["C", "2a", 0.0998, 0.1976, 0.7926], ["C", "2a", 0.9604, 0.2311, 0.8937], ["O", "2a", 0.169, 0.3202, 0.2572], ["O", "2a", 0.2377, 0.2118, 0.474], ["O", "2a", 0.3749, 0.1781, 0.1217], ["O", "2a", 0.406, 0.4765, 0.1585], ["O", "2a", 0.5387, 0.2799, 0.3271], ["O", "2a", 0.5712, -0.013, 0.4945], ["O", "2a", 0.6296, 0.3056, 0.6107], ["O", "2a", 0.7355, 0.1729, 0.1679], ["O", "2a", 0.7615, 0.4629, 0.2321], ["O", "2a", 0.9022, 0.2482, 0.3795]], "relaxed_in": "r²SCAN+rVV10", "starting_structure": "a measured one from the Crystallography Open Database"}, "values": {"r²SCAN_gap_without_the_coupling_eV": 6.05, "r²SCAN_gap_with_the_coupling_eV": 6.05, "valence_top_at": "Γ", "conduction_bottom_at": "Γ", "valence_spin_splitting_meV": 0, "valence_spin_splitting_coefficient_α_eV_Å": "under 0.05", "conduction_spin_splitting_meV": 0, "conduction_spin_splitting_coefficient_α_eV_Å": "under 0.05"}, "ground_state": {"method": "r²SCAN+rVV10", "program": "dft", "energy_above_hull_meV_per_atom": 46, "magnetic_order": "none"}, "notes_on_the_results": {"notes": ["Without the coupling, neither edge is a threefold level that lies clear of the other bands, so no split-off energy is given.", "Spins at the valence edge: the band's two branches lie within 1 meV of each other. Near Γ they have no splitting that is linear in k, or one with a coefficient under 0.05 eV Å.", "Spins at the conduction edge: the band's two branches lie within 1 meV of each other. Near Γ they have no splitting that is linear in k, or one with a coefficient under 0.05 eV Å."]}, "run_times": {"this_property": ["r²SCAN single point, 2 runs (60 atoms): 14 s (24 k-points) and 35 s (80 k-points) on 16 vCPUs (AMD EPYC).", "r²SCAN single point with band energies, 2 runs (60 atoms, 24 k-points): 18 s (bands at 5 k-points) and 36 s (bands at 54 k-points) on 16 vCPUs (AMD EPYC).", "r²SCAN+SOC single point with band energies (60 atoms, 24 k-points, with a search for the band edges over many further k-points): 2.9 min on 16 vCPUs (AMD EPYC).", "Together these used 73 vCPU-minutes."]}}